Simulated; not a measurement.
{"material": "amorphous Zr₅₁Si₂₈Ti₁₆P₅", "nominal_atomic_percent": {"P": 5.0, "Si": 28.0, "Ti": 16.0, "Zr": 51.0}, "how_its_cells_were_made": "The learned potential PET-MAD-S 1.6 cooled 6 melts of about 100 atoms (starting temperature 2500 to 2900 K) at 27 to 32 K/ps, with its pressure corrected to DFT's, to 45% of their starting temperature, and then to 300 K in a few ps. VASP, in r²SCAN at one k-point, without spin, then relaxed each glass's atoms and volume at 0 K. So fast a quench leaves more disorder than a real glass has, and the composition may really crystallise or unmix.", "cell": "Number 2 of 6. One cell's values scatter about the glass's.", "atoms_in_the_cell": {"P": 6, "Si": 28, "Ti": 16, "Zr": 51}, "structure": {"method": "A learned potential's quench, relaxed in r²SCAN by VASP.", "cubic_cell_side_angstrom": 12.409, "positions_angstrom": {"P": [[11.55, 7.66, 8.56], [3.32, 1.45, 5.27], [12.06, 10.77, 10.9], [11.97, 6.7, 12.03], [5.36, 8.06, 8.77], [11.84, 4.74, 5.68]], "Si": [[2.55, 8.0, 2.47], [9.59, 4.47, 2.92], [9.24, 4.0, 8.11], [1.82, 8.86, 6.2], [5.94, 7.63, 2.37], [8.51, 6.16, 11.82], [2.21, 3.65, 2.63], [9.17, 1.14, 0.23], [4.84, 11.93, 10.14], [5.69, 3.77, 1.25], [8.93, 9.13, 8.25], [2.02, 4.66, 8.4], [1.87, 11.48, 1.49], [9.47, 1.12, 4.69], [5.42, 3.55, 11.03], [5.74, 10.79, 5.94], [8.97, 8.35, 5.1], [7.62, 0.32, 7.69], [11.49, 11.54, 7.23], [8.53, 7.72, 2.88], [0.51, 3.11, 1.05], [4.5, 5.98, 5.38], [11.74, 11.43, 2.17], [2.53, 12.12, 8.69], [6.02, 12.28, 2.5], [7.11, 2.64, 7.29], [3.0, 8.53, 9.94], [8.15, 9.82, 10.68]], "Ti": [[10.37, 9.48, 3.08], [10.23, 7.1, 1.18], [12.12, 4.11, 3.37], [7.51, 7.46, 9.75], [11.94, 2.16, 5.45], [2.41, 1.41, 0.64], [7.64, 5.53, 1.79], [11.84, 3.78, 7.95], [7.82, 3.45, 12.12], [5.35, 9.31, 11.02], [1.62, 6.8, 4.54], [0.47, 6.52, 7.0], [4.01, 11.68, 4.14], [11.41, 11.84, 4.66], [7.45, 4.64, 9.86], [10.0, 10.81, 0.09]], "Zr": [[4.29, 5.95, 10.02], [10.14, 2.48, 10.28], [4.35, 2.11, 2.9], [1.11, 6.65, 10.03], [10.57, 4.25, 0.48], [2.5, 10.96, 11.24], [4.81, 0.62, 7.4], [2.21, 4.11, 5.38], [1.62, 11.67, 6.15], [0.14, 0.64, 9.36], [5.86, 6.18, 12.32], [11.45, 9.08, 6.14], [3.25, 7.48, 12.39], [1.11, 9.9, 3.67], [5.04, 1.14, 0.14], [1.9, 2.14, 7.49], [9.96, 1.43, 7.34], [5.51, 3.45, 5.23], [6.94, 9.86, 3.68], [7.78, 8.69, 0.56], [7.08, 11.64, 12.29], [0.79, 9.71, 8.77], [9.53, 6.56, 7.19], [1.26, 1.03, 3.42], [9.76, 11.56, 9.41], [10.49, 8.48, 10.72], [7.22, 6.17, 4.61], [10.88, 6.67, 4.08], [6.56, 5.48, 7.4], [7.65, 2.38, 2.53], [4.17, 8.68, 4.61], [10.83, 1.85, 2.56], [6.83, 1.52, 9.93], [10.49, 5.5, 10.03], [6.86, 0.77, 5.02], [8.88, 11.95, 2.55], [3.88, 10.02, 7.78], [3.25, 6.97, 7.49], [0.62, 3.59, 10.73], [6.7, 8.36, 6.62], [4.67, 3.59, 8.23], [3.21, 4.17, 0.11], [4.38, 9.97, 1.55], [9.16, 3.75, 5.4], [0.96, 5.95, 1.65], [4.14, 5.61, 2.74], [12.08, 0.59, 12.39], [0.35, 9.19, 0.63], [8.86, 10.95, 6.04], [6.65, 10.57, 8.7], [3.25, 1.85, 10.25]]}}, "density": {"method": "The volume that VASP's r²SCAN gave after the learned potential's quench.", "known_error": "Against 31 measured amorphous metals it was 3% high on average, and its root-mean-square error in a change was 9%.", "g_per_cm3": 5.55}, "resistivity": {"method": "Calculated by the Kubo–Greenwood formula, in r²SCAN without spin, by our plane-wave PAW DFT code, at 500 eV on a shifted 3×3×3 mesh. The formula's delta function is broadened to a half-width of 0.1 eV at 1/e of its height. The conductivity is averaged over the axes. The structure is VASP's relaxed one, with no thermal motion, so the temperature enters only by the Fermi function. Spin–orbit coupling, localisation beyond the cell, and a real sample's impurities, voids and surfaces are left out.", "known_error": "It narrowly missed our bar on 93 measured amorphous metals with under 40% of Mn, Fe and Co. It was about 10% low on average, and the root-mean-square error of the logarithm was 26% (32% among films), against 53% for one constant. By a split made afterwards, the 71 that are based on transition metals give 21% against 28%, with 83% of clearly different pairs in the right order, where our bar is 85%. All ten that measure over 300 µΩ cm came out at 0.4 to 0.7 of that. Only one of the 93 held nitrogen, and none was a boride or phosphide of an early transition metal.", "cautions": ["Some of these results are doubtful; see the notes after them."], "at_300_k_microohm_cm": 222.0, "at_other_broadenings_microohm_cm": {"0.05 eV": 230.0, "0.2 eV": 210.0, "0.4 eV": 195.0}, "notes_on_the_results": {"cautions": ["In this cell, the program found no broadening at which the conductivity is level at 300 K.", "The ten checked alloys that were calculated at over 200 µΩ cm came out at 0.5 to 1.4 of their measured values, and mostly too low."]}}, "density_of_states": {"method": "Our sums over the same levels, in r²SCAN without spin, by our plane-wave PAW DFT code, each broadened by exp(−x²/s²) with s = 0.15 eV, and counting both spins.", "known_error": "It wasn't checked against measurements. A measured Sommerfeld coefficient is larger than the bare one, by the electrons' coupling to vibrations and spins.", "at_the_fermi_level_per_ev_and_atom": 0.73}, "run_times": ["r²SCAN ground state and Kubo–Greenwood sums in our DFT code (101 atoms): 210 s on 16 vCPUs (AMD EPYC)."]}